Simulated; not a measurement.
{"formula": "Ba2BiCl", "space_group": "R-3m", "property": "effective masses", "method": {"name": "r²SCAN+rVV10 without spin–orbit coupling or phonons, as the bare bands' conductivity masses, averaged over each edge's carriers at 300 K", "program": "The DFT code and BoltzTraP2 26.3.1", "known_error": "Without spin–orbit coupling, masses in compounds of Tl, Pb, Bi, Po or At can be far off, and in our tests on two lead chalcogenides were about four times the measured ones or more."}, "notes": ["A carrier's mass is the harmonic mean over directions.", "The distance to the next band is the least at one k-point, among the states within 0.1 eV of the edge.", "Spin–orbit coupling on its heavy atoms can change the masses markedly.", "Spin–orbit coupling splits a degenerate valence top, and can make the holes' density-of-states mass lighter.", "Coordinates of k are in the reciprocal axes of the conventional cell.", "The remaining notes are on the crystal's structure and ground state.", "Without spin–orbit coupling, the gap in r²SCAN+rVV10 of a compound of Pb, Bi or Po can be far wider than the real one, as it is in PbTe and Bi₂Te₃.", "With spin–orbit coupling a gap in r²SCAN+rVV10 is usually too narrow, so it needn't be nearer the real one than the gap without."], "values": {"electron_mass_mₑ": 0.42, "electron_masses_by_direction_mₑ": {"in the ab plane": 0.44, "along c": 0.38}, "electron_density_of_states_mass_mₑ": 1.0, "effective_density_of_conduction_states_at_300_K_per_cm3": 2.6e+19, "conduction_bottom_at": "zone-boundary point k = (0, 0.5, 1)", "distance_to_the_next_conduction_band_eV": 1.99, "hole_mass_mₑ": 1.7, "hole_masses_by_direction_mₑ": {"in the ab plane": 1.4, "along c": 2.7}, "hole_density_of_states_mass_mₑ": 2.7, "effective_density_of_valence_states_at_300_K_per_cm3": 1.1e+20, "valence_top_at": "Γ", "distance_to_the_next_valence_band_eV": 0.0}, "structure": {"cell": {"a": 5.044, "c": 21.53}, "sites": [["Ba", "6c", 0, 0, 0.248], ["Bi", "3a", 0, 0, 0], ["Cl", "3b", 0, 0, 0.5]], "relaxed_in": "r²SCAN+rVV10", "starting_structure": "a calculated one, made by putting other elements into a structure from the Materials Project or the Crystallography Open Database and relaxing it with the learned potential PET-OMat"}, "ground_state": {"method": "r²SCAN+rVV10", "program": "dft", "energy_above_hull_meV_per_atom": 96, "magnetic_order": "none"}, "notes_on_the_results": {"notes": ["Two bands meet at the valence top, to within 5 meV."]}, "run_times": {"this_property": ["r²SCAN+rVV10 single point with band energies, 3 runs (4 atoms, 196 k-points): from 8 s (bands at 40 k-points) to 22 s (bands at 150 k-points) on 4 vCPUs (Intel Xeon), summing to 42 s.", "r²SCAN+rVV10 single point with band energies, 3 runs (4 atoms, 196 k-points): from 7 s (bands at 257 k-points) to 10 s (bands at 320 k-points) on 16 vCPUs (Intel Xeon), summing to 25 s.", "BoltzTraP2, band interpolation and Boltzmann transport (4 atoms, 3 bands, 617 irreducible k-points): 26 s on 4 vCPUs (AMD EPYC).", "Together these used 11 vCPU-minutes."]}}